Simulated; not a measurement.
{"formula": "WMo", "space_group": "P2_1/m", "property": "plasma frequency and Fermi velocity", "method": {"name": "r²SCAN", "program": "The DFT code and BoltzTraP2 26.3.1", "known_error": "In our tests on 28 metals, its plasma frequencies missed the measured ones by 13% in the median and were mostly too high, most of all in the magnets Fe and FeSn, at 1.7 and 2.6 times the measured."}, "notes": ["BoltzTraP2 interpolated the bands from 2382 irreducible k-points. The sums over the Fermi surface are at 300 K, without spin–orbit coupling. The plasma frequency is Drude's, unscreened. All electrons are taken to have one mean free path λ, which isn't calculated. Correlations that make electrons heavier are left out."], "structure": {"cell": {"a": 2.737, "b": 4.468, "c": 5.242, "beta": 100.05}, "sites": [["W", "2e", 0.1273, 0.25, 0.375], ["Mo", "2e", 0.6233, 0.25, 0.8746]], "relaxed_in": "r²SCAN", "starting_structure": "a calculated one from the Alexandria database"}, "values": {"plasma_frequency_eV": 7.73, "rms_fermi_velocity_1e5_m_per_s": 8.87, "resistivity_times_mean_free_path_1e-16_ohm_m2": 7.67, "lowest_plasma_frequency_eV": 7.61, "highest_plasma_frequency_eV": 7.88, "resistivity_times_mean_free_path_along_best_axis_1e-16_ohm_m2": 7.39, "resistivity_times_mean_free_path_along_worst_axis_1e-16_ohm_m2": 7.84}, "ground_state": {"method": "r²SCAN", "program": "dft", "energy_above_hull_meV_per_atom": 8, "magnetic_order": "none"}, "notes_on_the_results": {"notes": ["The plasma frequency is 7.88 eV at 34° from a, 7.70 at 34° from the normal to the ab plane and 7.61 along b, with a root mean square of 7.73.", "The resistivity times λ is 7.39 × 10⁻¹⁶ Ω m² at 38° from a, 7.80 at 38° from the normal to the ab plane and 7.84 along b, with a harmonic mean of 7.67.", "The remaining notes are on the crystal's structure and ground state.", "The crystal lies 8 meV per atom above another structure of this formula, one from OQMD in space group Pm-3m."]}, "run_times": {"this_property": ["r²SCAN single point with band energies, 3 runs (4 atoms, 700 k-points): from 10 s to 15 s (both of those: bands at 320 k-points) on 4 vCPUs (AMD EPYC), summing to 40 s.", "r²SCAN single point with band energies, 3 runs (4 atoms, 700 k-points): from 8 s (bands at 936 k-points) to 9 s (bands at 1,191 k-points) on 16 vCPUs (AMD EPYC), summing to 25 s.", "BoltzTraP2, band interpolation and Boltzmann transport, 3 runs (4 atoms): from 13 s (6 bands, 347 irreducible k-points) to 31 s (7 bands, 2,382 irreducible k-points) on 4 vCPUs (Intel Xeon), summing to 59 s.", "Together these used 13 vCPU-minutes."]}}